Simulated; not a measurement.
{"formula": "Mn2CoGe", "space_group": "Imm2", "property": "core-level shift in X-ray photoemission", "of": {"line": "Ge 3d", "reference": "germanium, in space group 227"}, "method": {"name": "r²SCAN without spin–orbit coupling, with a core electron lifted to the Fermi level on one atom in a supercell of 32 atoms, and the valence electrons relaxed (ΔSCF). Our own script subtracts the reference crystal's result", "program": "VASP 6.6.1, with our DFT code and pydefect 0.10.1 for a charged supercell's images", "known_error": "Our only tests on magnets were ten lines of Fe, Co, Ni, NiO, Co₃Sn₂S₂, CuBi₂O₄ and VN (to which r²SCAN gives moments), of which divalent Cu's lay 1.5 eV below the measured one, and the others from 0.7 below to 0.4 above, while in ionic oxides without moments most lines were about 1 eV too high."}, "notes": ["The reference is counted from its valence band's top, so the shift is higher than it would be from its Fermi level, by up to its gap. The reference's hole is corrected for its periodic images, and that is subtracted with it.", "A positive shift is a higher binding energy than the reference's. The initial-state part is from the level's depth in the ground state, and the screening part is positive where the hole is screened less well than in the reference. Satellites, vibrations and surfaces are left out.", "The level's depth is from the crystal's own cell, and the screening part from two runs of the supercell with the same settings, with the hole and without. There the hole's atom is a species of its own, and the others may have softer PAW files.", "The reference was calculated at its measured structure.", "The remaining notes are on the crystal's structure and ground state.", "r²SCAN puts the magnetic metals Cr, Fe and Co too low in energy beside many of their compounds, so one that has been made can seem unstable, most of all where that element is among its competing phases.", "r²SCAN can give a metal moments that are too large, or that the real one lacks, and can choose the wrong order.", "r²SCAN's large moments on Mn made several metals' volumes over 5% too large in our tests."], "caution": "The crystal's structure or ground state is in some doubt; see the notes after the results.", "values": {"binding_energy_from_the_fermi_level_eV": 29.15, "binding_energy_shift_eV": -0.21, "initial_state_part_eV": 0.17, "screening_part_eV": -0.38, "counted_from": "the Fermi level", "reference_counted_from": "the valence band's top"}, "structure": {"cell": {"a": 3.333, "b": 3.971, "c": 7.92}, "sites": [["Mn", "2a", 0, 0, 0], ["Mn", "2b", 0, 0.5, 0.2506], ["Co", "2a", 0, 0, 0.5024], ["Ge", "2b", 0, 0.5, 0.7565]], "relaxed_in": "r²SCAN", "starting_structure": "a calculated one from the Materials Project"}, "ground_state": {"method": "r²SCAN", "program": "our DFT code", "energy_above_hull_meV_per_atom": 92, "magnetic_order": "antiferromagnetic"}, "notes_on_the_results": {"notes": ["The spins were started in the crystal's antiferromagnetic order. The reference, germanium, is calculated with no moments allowed, so any shift includes what the moments themselves do.", "The remaining notes are on the crystal's structure and ground state.", "The crystal's relaxation began in space group F-43m with 4 atoms in the primitive cell, and didn't keep that symmetry.", "Against the structure on which the magnetic orders were first compared, the lowest one's relaxation strains the crystal by up to 27.9%."]}, "run_times": {"this_property": ["Our DFT code, r²SCAN DFPT permittivity and Born charges with their ground state (2 atoms, 9×9×9 k-mesh, 12×12×12 non-uniform k-mesh for the field's response in a reduced basis): 34 s on 4 vCPUs (Intel Xeon).", "pydefect, image-charge correction: 2 s on 4 vCPUs (AMD EPYC).", "Its runs, timed or not, include those on its reference."]}}